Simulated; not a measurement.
{"series": "Fluorite oxides with 2 uncompensated anion vacancies, in a cell of 32 formula units, as a (111) film at +2% strain", "what_changes": "the host", "about": "These values are gathered from the members' own records, and the series may have further members that aren't given here. A pair of members is compared in the methods that have both. The methods disagree on it if two put it in opposite orders, each by more than any stated margin, and it's otherwise too close to tell if one is within that margin. Signs are counted likewise. A percentage is null where the mean size is within the margin. Agreement between methods doesn't show that they're right.", "quantities": [{"quantity": "the monoclinic (P2₁/c) phase's energy over that of the polar phase in the film's named orientation, in meV per formula unit", "methods_and_checks": ["DFT, from structures that the learned potential PET-MAD proposed. Each semilocal functional has its own relaxations, and any other method is a single point on those of r²SCAN+rVV10. A film is a bulk cell, strained from its own composition's stress-free polar phase. This phase takes its lowest orientation on that plane in r²SCAN+rVV10, while the polar one that it's set against isn't turned. The other methods mostly keep that orientation, which needn't be their lowest. The nearest checks against measurements follow, for r²SCAN+rVV10. The tetragonal phase's energy over the monoclinic's at 0 K, against the heats of that change in hot HfO2 and ZrO2: 28% too high on 2 values (mark 30%); the change is 98% off. This missed our marks. Whether the dopants with which one lab found a high remanent polarisation (Y, La, Sr, Ba, Nd, Sm and Er) favour polar over monoclinic HfO2, at 6.25%, more than those with a low one (Al, Ga, In, Mg, Co and Ni): 42 of 42 pairs go the right way. This met our marks. The order within either group wasn't tested. Which way HfO2's phases move with more Y, Sr, Ba, Mg or Ce, against experiment: 5 of 6 go the right way. This met our marks. The wrong one is Mg's."], "members": [{"member": "Hf0.5Zr0.5O2", "r²SCAN+rVV10": -11.7, "r²SCAN": -14.3, "PBEsol": -17.2, "LDA": -13.0, "HSE06": -6.7}, {"member": "HfO2", "r²SCAN+rVV10": -7.0, "r²SCAN": -10.5, "PBEsol": -15.2, "LDA": -12.7, "HSE06": 4.5}, {"member": "ZrO2", "r²SCAN+rVV10": -7.5, "r²SCAN": -9.5, "PBEsol": -14.1, "LDA": -9.8, "HSE06": -10.0}], "agreement": {"margin": 2.0, "all methods": {"on_each_member's_sign": {"agree": 2, "disagree": 1}, "on_each_pair's_order": {"agree": 0, "disagree": 2, "too_close_to_tell": 1}}, "r²SCAN against r²SCAN+rVV10": {"on_each_member's_sign": {"agree": 3, "disagree": 0}, "on_each_pair's_order": {"agree": 2, "disagree": 0, "too_close_to_tell": 1}, "mean_difference": -2.7, "mean_absolute_difference_as_percent_of_the_mean_size": 30.9, "mean_absolute_difference_in_changes_between_members_as_percent_of_their_mean_size": 31.9}, "PBEsol against r²SCAN+rVV10": {"on_each_member's_sign": {"agree": 3, "disagree": 0}, "on_each_pair's_order": {"agree": 1, "disagree": 0, "too_close_to_tell": 2}, "mean_difference": -6.77, "mean_absolute_difference_as_percent_of_the_mean_size": 77.5, "mean_absolute_difference_in_changes_between_members_as_percent_of_their_mean_size": 57.4}, "LDA against r²SCAN+rVV10": {"on_each_member's_sign": {"agree": 3, "disagree": 0}, "on_each_pair's_order": {"agree": 1, "disagree": 0, "too_close_to_tell": 2}, "mean_difference": -3.1, "mean_absolute_difference_as_percent_of_the_mean_size": 35.5, "mean_absolute_difference_in_changes_between_members_as_percent_of_their_mean_size": 93.6}, "HSE06 against r²SCAN+rVV10": {"on_each_member's_sign": {"agree": 2, "disagree": 1}, "on_each_pair's_order": {"agree": 1, "disagree": 1, "too_close_to_tell": 1}, "mean_difference": 4.67, "mean_absolute_difference_as_percent_of_the_mean_size": 72.5, "mean_absolute_difference_in_changes_between_members_as_percent_of_their_mean_size": 297.9}}}, {"quantity": "the tetragonal (P4₂/nmc) phase's energy over that of the polar phase in the film's named orientation, in meV per formula unit", "methods_and_checks": ["DFT, from structures that the learned potential PET-MAD proposed. Each semilocal functional has its own relaxations, and any other method is a single point on those of r²SCAN+rVV10. A film is a bulk cell, strained from its own composition's stress-free polar phase. This phase takes its lowest orientation on that plane in r²SCAN+rVV10, while the polar one that it's set against isn't turned. The other methods mostly keep that orientation, which needn't be their lowest. The nearest checks against measurements follow, for r²SCAN+rVV10. The tetragonal phase's energy over the monoclinic's at 0 K, against the heats of that change in hot HfO2 and ZrO2: 28% too high on 2 values (mark 30%); the change is 98% off. This missed our marks. Whether the dopants with which one lab found a high remanent polarisation (Y, La, Sr, Ba, Nd, Sm and Er) favour polar over monoclinic HfO2, at 6.25%, more than those with a low one (Al, Ga, In, Mg, Co and Ni): 42 of 42 pairs go the right way. This met our marks. The order within either group wasn't tested. Which way HfO2's phases move with more Y, Sr, Ba, Mg or Ce, against experiment: 5 of 6 go the right way. This met our marks. The wrong one is Mg's."], "members": [{"member": "Hf0.5Zr0.5O2", "note": "Its own record lists a doubt. The cell that is listed as tetragonal is so only on average. It has distorted with the cell's own period, and only 42% of the Hf and Zr that could have eight bonds keep them. An undistorted tetragonal phase would lie higher.", "r²SCAN+rVV10": 23.3, "r²SCAN": 22.0, "PBEsol": 20.9, "LDA": 16.2, "HSE06": 24.3}, {"member": "HfO2", "note": "Its own record lists a doubt. The cell that is listed as tetragonal is so only on average. It has distorted with the cell's own period, and only 38% of the Hf and Zr that could have eight bonds keep them. An undistorted tetragonal phase would lie higher.", "r²SCAN+rVV10": 51.3, "r²SCAN": 43.4, "PBEsol": 46.3, "LDA": 45.1, "HSE06": 52.5}, {"member": "ZrO2", "note": "Its own record lists a doubt. Of the Hf and Zr that could have eight bonds in the tetragonal cell, fewer keep them in PBEsol (42%) than in r²SCAN+rVV10 (100%). So that cell has distorted there, and part of the difference between the functionals is one of structure.", "r²SCAN+rVV10": 13.5, "r²SCAN": 14.8, "LDA": 5.0, "HSE06": 17.4}]}, {"quantity": "the best-oriented polar phase's energy over that of the polar phase in the film's named orientation, in meV per formula unit", "methods_and_checks": ["DFT, from structures that the learned potential PET-MAD proposed. Each semilocal functional has its own relaxations, and any other method is a single point on those of r²SCAN+rVV10. A film is a bulk cell, strained from its own composition's stress-free polar phase. This phase takes its lowest orientation on that plane in r²SCAN+rVV10, while the polar one that it's set against isn't turned. The other methods mostly keep that orientation, which needn't be their lowest. The nearest checks against measurements follow, for r²SCAN+rVV10. The tetragonal phase's energy over the monoclinic's at 0 K, against the heats of that change in hot HfO2 and ZrO2: 28% too high on 2 values (mark 30%); the change is 98% off. This missed our marks. Whether the dopants with which one lab found a high remanent polarisation (Y, La, Sr, Ba, Nd, Sm and Er) favour polar over monoclinic HfO2, at 6.25%, more than those with a low one (Al, Ga, In, Mg, Co and Ni): 42 of 42 pairs go the right way. This met our marks. The order within either group wasn't tested. Which way HfO2's phases move with more Y, Sr, Ba, Mg or Ce, against experiment: 5 of 6 go the right way. This met our marks. The wrong one is Mg's."]}, {"quantity": "the polar phase's gap, in eV", "methods_and_checks": ["DFT, from structures that the learned potential PET-MAD proposed. Each semilocal functional has its own relaxations, and any other method is a single point on those of r²SCAN+rVV10. A film is a bulk cell, strained from its own composition's stress-free polar phase. The gap counts a defect's level. The nearest checks against measurements follow. The HSE06 gap, against a film of Hf0.5Zr0.5O2: 6% too high on 1 value (mark 10%). This met our marks."], "members": [{"member": "Hf0.5Zr0.5O2", "r²SCAN+rVV10": 1.65, "r²SCAN": 1.63, "PBEsol": 1.33, "LDA": 1.3, "HSE06": 2.26}, {"member": "HfO2", "r²SCAN+rVV10": 1.5, "r²SCAN": 1.5, "PBEsol": 1.21, "LDA": 1.17, "HSE06": 2.07}, {"member": "ZrO2", "r²SCAN+rVV10": 1.52, "r²SCAN": 1.52, "PBEsol": 1.21, "LDA": 1.17, "HSE06": 2.13}], "agreement": {"margin": 0.03, "all methods": {"on_each_member's_sign": {"agree": 3, "disagree": 0}, "on_each_pair's_order": {"agree": 2, "disagree": 0, "too_close_to_tell": 1}}, "r²SCAN against r²SCAN+rVV10": {"on_each_member's_sign": {"agree": 3, "disagree": 0}, "on_each_pair's_order": {"agree": 2, "disagree": 0, "too_close_to_tell": 1}, "mean_difference": -0.00667, "mean_absolute_difference_as_percent_of_the_mean_size": 0.4, "mean_absolute_difference_in_changes_between_members_as_percent_of_their_mean_size": 13.3}, "PBEsol against r²SCAN+rVV10": {"on_each_member's_sign": {"agree": 3, "disagree": 0}, "on_each_pair's_order": {"agree": 2, "disagree": 0, "too_close_to_tell": 1}, "mean_difference": -0.307, "mean_absolute_difference_as_percent_of_the_mean_size": 19.7, "mean_absolute_difference_in_changes_between_members_as_percent_of_their_mean_size": 20.0}, "LDA against r²SCAN+rVV10": {"on_each_member's_sign": {"agree": 3, "disagree": 0}, "on_each_pair's_order": {"agree": 2, "disagree": 0, "too_close_to_tell": 1}, "mean_difference": -0.343, "mean_absolute_difference_as_percent_of_the_mean_size": 22.1, "mean_absolute_difference_in_changes_between_members_as_percent_of_their_mean_size": 13.3}, "HSE06 against r²SCAN+rVV10": {"on_each_member's_sign": {"agree": 3, "disagree": 0}, "on_each_pair's_order": {"agree": 2, "disagree": 0, "too_close_to_tell": 1}, "mean_difference": 0.597, "mean_absolute_difference_as_percent_of_the_mean_size": 38.3, "mean_absolute_difference_in_changes_between_members_as_percent_of_their_mean_size": 26.7}}}, {"quantity": "the barrier to uniform reversal by the tetragonal structure, in meV per formula unit", "methods_and_checks": ["DFT, from structures that the learned potential PET-MAD proposed. Each semilocal functional has its own relaxations, and any other method is a single point on those of r²SCAN+rVV10. A film is a bulk cell, strained from its own composition's stress-free polar phase. A barrier is its top over the starting state, so it leaves out the larger climb from any lower structure on the way. Barriers have no measured values. The nearest checks against measurements follow, for r²SCAN+rVV10. The steepest slope of a uniform reversal's energy against its polarisation, on the route where it's least, against the coercive fields along c of (111) HfO2 films with Ce, Y or Zr: 7.7 times as large on 5 values (mark 50%). This missed our marks. Films switch by nuclei and moving walls."], "members": [{"member": "Hf0.5Zr0.5O2", "r²SCAN": 50.5, "PBEsol": 53.0, "LDA": 54.0, "HSE06": 52.0}, {"member": "HfO2", "note": "Its own record lists a doubt. In r²SCAN the band by the tetragonal structure settled on another way than in r²SCAN+rVV10, so its top (65.4 meV per formula unit) isn't counted as this route's barrier.", "r²SCAN+rVV10": 67.4, "PBEsol": 62.9, "LDA": 67.0, "HSE06": 65.5}, {"member": "ZrO2", "r²SCAN+rVV10": 32.7, "r²SCAN": 30.8, "PBEsol": 36.3, "LDA": 33.0, "HSE06": 29.6}]}, {"quantity": "the barrier to uniform reversal across the cation planes, in meV per formula unit", "methods_and_checks": ["DFT, from structures that the learned potential PET-MAD proposed. Each semilocal functional has its own relaxations, and any other method is a single point on those of r²SCAN+rVV10. A film is a bulk cell, strained from its own composition's stress-free polar phase. A barrier is its top over the starting state, so it leaves out the larger climb from any lower structure on the way. Barriers have no measured values. The nearest checks against measurements follow, for r²SCAN+rVV10. The steepest slope of a uniform reversal's energy against its polarisation, on the route where it's least, against the coercive fields along c of (111) HfO2 films with Ce, Y or Zr: 7.7 times as large on 5 values (mark 50%). This missed our marks. Films switch by nuclei and moving walls."], "members": [{"member": "Hf0.5Zr0.5O2", "r²SCAN+rVV10": 150.6, "r²SCAN": 164.0, "PBEsol": 150.2, "LDA": 147.3, "HSE06": 183.1}, {"member": "HfO2", "r²SCAN+rVV10": 170.5, "r²SCAN": 184.8, "PBEsol": 168.4, "LDA": 164.8, "HSE06": 201.9}, {"member": "ZrO2", "r²SCAN+rVV10": 138.7, "r²SCAN": 152.4, "PBEsol": 139.5, "LDA": 136.6, "HSE06": 173.5}], "agreement": {"margin": 2.0, "all methods": {"on_each_member's_sign": {"agree": 3, "disagree": 0}, "on_each_pair's_order": {"agree": 3, "disagree": 0}}, "r²SCAN against r²SCAN+rVV10": {"on_each_member's_sign": {"agree": 3, "disagree": 0}, "on_each_pair's_order": {"agree": 3, "disagree": 0}, "mean_absolute_difference_as_percent_of_the_mean_size": 9.0, "mean_absolute_difference_in_changes_between_members_as_percent_of_their_mean_size": 2.8}, "PBEsol against r²SCAN+rVV10": {"on_each_member's_sign": {"agree": 3, "disagree": 0}, "on_each_pair's_order": {"agree": 3, "disagree": 0}, "mean_difference": -0.567, "mean_absolute_difference_as_percent_of_the_mean_size": 0.7, "mean_absolute_difference_in_changes_between_members_as_percent_of_their_mean_size": 9.1}, "LDA against r²SCAN+rVV10": {"on_each_member's_sign": {"agree": 3, "disagree": 0}, "on_each_pair's_order": {"agree": 3, "disagree": 0}, "mean_difference": -3.7, "mean_absolute_difference_as_percent_of_the_mean_size": 2.4, "mean_absolute_difference_in_changes_between_members_as_percent_of_their_mean_size": 11.3}, "HSE06 against r²SCAN+rVV10": {"on_each_member's_sign": {"agree": 3, "disagree": 0}, "on_each_pair's_order": {"agree": 3, "disagree": 0}, "mean_difference": 32.9, "mean_absolute_difference_as_percent_of_the_mean_size": 21.5, "mean_absolute_difference_in_changes_between_members_as_percent_of_their_mean_size": 10.7}}}, {"quantity": "the polarisation that reverses by the tetragonal structure, in μC/cm²", "methods_and_checks": ["DFT, from structures that the learned potential PET-MAD proposed. Each semilocal functional has its own relaxations, and any other method is a single point on those of r²SCAN+rVV10. A film is a bulk cell, strained from its own composition's stress-free polar phase. The nearest checks against measurements follow, for r²SCAN+rVV10. The polarisation by the tetragonal route, against spontaneous ones inferred from Y-doped HfO2 films: 12% off on 3 values (mark 20%). This met our marks. That polarisation, against √3 times the remanent one of (111) HfO2 films with Ce, Y or Zr: 2.1 times as large on 5 values (mark 20%); the changes are 46% off; 2 of 2 go the right way. This missed our marks. A remanent value counts only the part of a film that is polar and switches."], "members": [{"member": "Hf0.5Zr0.5O2", "r²SCAN+rVV10": 50.2, "r²SCAN": 47.8, "PBEsol": 51.2, "LDA": 53.8}, {"member": "HfO2", "r²SCAN+rVV10": 49.9, "r²SCAN": 47.6, "PBEsol": 50.6, "LDA": 53.5}, {"member": "ZrO2", "r²SCAN+rVV10": 49.7, "r²SCAN": 47.4, "PBEsol": 51.0, "LDA": 53.6}], "agreement": {"margin": 0.3, "all methods": {"on_each_member's_sign": {"agree": 3, "disagree": 0}, "on_each_pair's_order": {"agree": 0, "disagree": 0, "too_close_to_tell": 3}}, "r²SCAN against r²SCAN+rVV10": {"on_each_member's_sign": {"agree": 3, "disagree": 0}, "on_each_pair's_order": {"agree": 1, "disagree": 0, "too_close_to_tell": 2}, "mean_difference": -2.33, "mean_absolute_difference_as_percent_of_the_mean_size": 4.7, "mean_absolute_difference_in_changes_between_members_as_percent_of_their_mean_size": 20.0}, "PBEsol against r²SCAN+rVV10": {"on_each_member's_sign": {"agree": 3, "disagree": 0}, "on_each_pair's_order": {"agree": 0, "disagree": 0, "too_close_to_tell": 3}, "mean_difference": 1.0, "mean_absolute_difference_as_percent_of_the_mean_size": 2.0, "mean_absolute_difference_in_changes_between_members_as_percent_of_their_mean_size": 120.0}, "LDA against r²SCAN+rVV10": {"on_each_member's_sign": {"agree": 3, "disagree": 0}, "on_each_pair's_order": {"agree": 0, "disagree": 0, "too_close_to_tell": 3}, "mean_difference": 3.7, "mean_absolute_difference_as_percent_of_the_mean_size": 7.4, "mean_absolute_difference_in_changes_between_members_as_percent_of_their_mean_size": 60.0}}}, {"quantity": "the polarisation that reverses across the cation planes, in μC/cm²", "methods_and_checks": ["DFT, from structures that the learned potential PET-MAD proposed. Each semilocal functional has its own relaxations, and any other method is a single point on those of r²SCAN+rVV10. A film is a bulk cell, strained from its own composition's stress-free polar phase. The nearest checks against measurements follow, for r²SCAN+rVV10. The polarisation by the tetragonal route, against spontaneous ones inferred from Y-doped HfO2 films: 12% off on 3 values (mark 20%). This met our marks. That polarisation, against √3 times the remanent one of (111) HfO2 films with Ce, Y or Zr: 2.1 times as large on 5 values (mark 20%); the changes are 46% off; 2 of 2 go the right way. This missed our marks. A remanent value counts only the part of a film that is polar and switches."], "members": [{"member": "Hf0.5Zr0.5O2", "r²SCAN+rVV10": 69.0, "r²SCAN": 70.8, "PBEsol": 68.4, "LDA": 67.7}, {"member": "HfO2", "r²SCAN+rVV10": 70.2, "r²SCAN": 71.9, "PBEsol": 69.7, "LDA": 68.8}, {"member": "ZrO2", "r²SCAN+rVV10": 68.6, "r²SCAN": 70.5, "PBEsol": 68.0, "LDA": 67.3}], "agreement": {"margin": 0.3, "all methods": {"on_each_member's_sign": {"agree": 3, "disagree": 0}, "on_each_pair's_order": {"agree": 2, "disagree": 0, "too_close_to_tell": 1}}, "r²SCAN against r²SCAN+rVV10": {"on_each_member's_sign": {"agree": 3, "disagree": 0}, "on_each_pair's_order": {"agree": 2, "disagree": 0, "too_close_to_tell": 1}, "mean_difference": 1.8, "mean_absolute_difference_as_percent_of_the_mean_size": 2.6, "mean_absolute_difference_in_changes_between_members_as_percent_of_their_mean_size": 12.5}, "PBEsol against r²SCAN+rVV10": {"on_each_member's_sign": {"agree": 3, "disagree": 0}, "on_each_pair's_order": {"agree": 3, "disagree": 0}, "mean_difference": -0.567, "mean_absolute_difference_as_percent_of_the_mean_size": 0.8, "mean_absolute_difference_in_changes_between_members_as_percent_of_their_mean_size": 6.2}, "LDA against r²SCAN+rVV10": {"on_each_member's_sign": {"agree": 3, "disagree": 0}, "on_each_pair's_order": {"agree": 3, "disagree": 0}, "mean_difference": -1.33, "mean_absolute_difference_as_percent_of_the_mean_size": 1.9, "mean_absolute_difference_in_changes_between_members_as_percent_of_their_mean_size": 6.3}}}]}